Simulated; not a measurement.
{"material": "amorphous In₃₀Al₂₈Sn₂₄Zn₁₈ oxide", "family": "amorphous oxide semiconductors", "design": {"base": "In", "second": "Zn", "second_percent": 18, "third": "Al", "third_percent": 28, "fourth": "Sn", "fourth_percent": 24}, "nominal_atomic_percent": {"Al": 11.07, "In": 11.86, "O": 60.47, "Sn": 9.49, "Zn": 7.11}, "method": "One cell of this glass, which learned potentials quenched from the melt and DFT then relaxed. One cell's values scatter about the glass's. Springs kept the hot anions from pairing. So fast a quench leaves more disorder than a real glass has, and the composition may really crystallise or unmix. VASP then calculated the cells in r²SCAN+rVV10 at one k-point, without spin. A cell counts as relaxed if no force is over 0.15 eV/Å. A learned potential proposes how the ions follow a strain or a field, and directions in which it slides are pinned. That can leave one cell's modulus a fifth too high. The moduli are Voigt's averages, an upper bound. Neighbours are counted within 1.32 times the cation's usual distance to its three nearest anions, and their means are over the cations. The mean bond length averages each kind of bond's median. The formation energy is from the elements' crystals and molecules, whose runs had their own cutoff and k-meshes, with no correction. The electrons' responses are plain r²SCAN's. The spectrum is of independent electrons on a finer mesh, with the empty bands raised by HSE06's shift. Tauc's line is fitted where α is 30,000 to 200,000 per cm, and no gap is given where it ends well below the cells' lowest transitions. The index is at 633 nm, from ε∞ in a finite field, with that spectrum's dispersion.", "check_against_measurements": {"summary": "Against measurements on dense films and bulk glasses of oxides and oxynitrides, this method's mean error, and its root-mean-square error in a change, were: density 1% low and 5% (45 cases); Young's modulus 18% low and 21% (29 cases); index 1% high and 3% (34 cases); dielectric constant κ 3% low and 37% (76 cases); Tauc gap 13% low and 23% (31 cases, and 1 with no value). Over amorphous materials of all sorts, they were 1% high and 2% for 50 bond lengths, and 1% high and 13% for 53 coordination numbers. No formation energy or thermal conductivity was compared.", "properties": {"density": {"bar": "met", "least_change_taken_as_resolved": "12%"}, "Young's modulus": {"bar": "missed, with an error in a change of 21% (23% among films), against a bar of 11% and 64% for predicting no change", "least_change_taken_as_resolved": "26%"}, "refractive index": {"bar": "missed, with an error in a change of 4.1% among films, against a bar of 3.5% and 19% for predicting no change", "least_change_taken_as_resolved": "7%"}, "dielectric constant κ": {"bar": "missed, with an error in a change of 37% (45% among films), against a bar of 15% and 90% for predicting no change", "least_change_taken_as_resolved": "57%"}, "mean bond length": {"bar": "missed, with an error in a change of 2.7% among films, against a bar of 2% and 22% for predicting no change", "least_change_taken_as_resolved": "4%"}, "mean coordination number": {"bar": "missed, with an error in a change of 13% (15% among films), against a bar of 10% and 69% for predicting no change", "least_change_taken_as_resolved": "17%"}}}, "atoms_in_the_cell": {"Al": 12, "In": 12, "O": 61, "Sn": 9, "Zn": 7}, "density_g_per_cm3": 5.611, "youngs_modulus_gpa": 101.665, "mean_coordination": 5.225, "mean_bond_length_angstrom": 2.009, "formation_energy_ev_per_atom": -2.133, "bulk_modulus_gpa": 68.751, "shear_modulus_gpa": 40.551, "failures": [], "structure_from_the_learned_potential": {"cubic_cell_side_angstrom": 10.905, "positions_angstrom": {"Al": [[8.84, 5.847, 5.965], [10.781, 6.115, 7.997], [1.167, 2.605, 2.453], [2.867, 5.736, 6.52], [4.244, 2.031, 9.749], [3.457, 8.331, 8.174], [7.953, 7.674, 3.411], [7.423, 0.873, 4.48], [4.153, 5.236, 9.474], [9.296, 3.995, 8.545], [5.918, 5.119, 6.64], [3.266, 0.414, 1.228]], "In": [[1.317, 0.451, 5.336], [0.843, 6.289, 0.452], [4.059, 2.951, 4.955], [10.216, 2.86, 4.819], [6.762, 2.001, 7.163], [0.831, 7.929, 5.809], [3.899, 3.7, 1.234], [10.607, 5.591, 3.527], [5.074, 7.671, 5.362], [6.003, 10.567, 9.144], [7.064, 4.32, 3.565], [10.732, 8.963, 8.707]], "O": [[10.172, 7.717, 7.147], [4.177, 9.421, 4.58], [4.928, 0.708, 2.113], [5.015, 5.349, 0.274], [2.497, 5.384, 1.191], [10.259, 1.49, 9.244], [1.243, 4.097, 3.372], [1.157, 6.122, 6.786], [6.917, 6.295, 2.843], [7.095, 6.864, 10.86], [10.09, 5.569, 1.46], [6.281, 0.513, 5.747], [7.081, 10.8, 0.088], [4.425, 4.114, 3.25], [0.171, 4.292, 8.548], [6.723, 2.296, 3.66], [9.142, 6.977, 4.528], [8.665, 2.882, 7.364], [9.0, 5.599, 7.776], [10.186, 4.809, 5.483], [7.215, 3.868, 1.514], [9.69, 9.627, 10.45], [5.498, 3.403, 6.378], [4.486, 5.685, 5.679], [5.562, 2.475, 0.154], [5.866, 8.737, 1.335], [2.995, 5.031, 8.162], [3.97, 0.393, 10.457], [1.513, 0.125, 0.373], [2.49, 3.976, 5.937], [3.352, 9.772, 2.093], [6.39, 6.951, 6.963], [3.597, 3.632, 10.064], [0.438, 2.114, 6.542], [1.979, 9.064, 8.8], [0.046, 10.403, 7.041], [8.95, 1.186, 5.342], [1.045, 8.102, 1.566], [3.144, 7.631, 6.584], [2.7, 2.041, 1.787], [4.035, 7.101, 2.919], [1.302, 9.435, 4.493], [9.207, 3.808, 3.235], [8.673, 1.707, 1.059], [3.254, 1.137, 5.596], [0.534, 1.508, 3.695], [7.199, 8.829, 9.24], [4.596, 9.642, 7.829], [0.165, 6.95, 9.545], [7.235, 10.824, 3.007], [8.582, 3.977, 10.123], [2.314, 1.831, 8.891], [8.714, 8.444, 2.036], [7.917, 0.476, 8.267], [5.261, 1.49, 8.455], [6.603, 8.528, 4.188], [5.871, 5.016, 8.64], [4.334, 7.139, 9.224], [7.327, 5.052, 5.519], [1.523, 6.795, 4.043], [0.241, 2.924, 0.972]], "Sn": [[1.735, 3.346, 7.682], [9.678, 1.037, 7.353], [2.375, 8.395, 3.064], [6.736, 1.54, 1.621], [5.415, 9.845, 3.003], [9.255, 3.684, 1.156], [6.41, 7.037, 8.94], [5.539, 6.784, 1.511], [7.813, 8.855, 0.353]], "Zn": [[2.403, 10.784, 9.396], [8.795, 0.729, 10.253], [4.53, 10.695, 6.148], [0.808, 1.803, 10.439], [2.784, 5.372, 3.205], [0.279, 9.636, 0.803], [6.652, 4.137, 10.551]]}}, "structure_relaxed_by_dft": {"cubic_cell_side_angstrom": 10.755, "positions_angstrom": {"Al": [[8.464, 6.082, 6.087], [10.445, 5.938, 7.773], [1.129, 2.696, 2.447], [2.669, 5.899, 6.362], [4.177, 1.946, 9.565], [3.533, 8.164, 8.142], [7.921, 7.639, 3.275], [7.405, 0.654, 4.401], [4.172, 5.239, 9.241], [9.197, 3.674, 8.5], [5.803, 4.944, 6.47], [3.184, 0.422, 1.244]], "In": [[1.248, 0.563, 5.11], [0.803, 6.203, 0.447], [3.765, 3.107, 4.809], [9.821, 2.948, 5.086], [6.654, 1.917, 6.923], [0.146, 8.022, 5.581], [3.828, 3.646, 1.115], [10.547, 5.53, 3.643], [5.068, 7.538, 5.27], [5.967, 10.357, 8.969], [6.834, 4.226, 3.545], [10.627, 8.633, 8.641]], "O": [[9.481, 7.452, 7.047], [4.021, 9.256, 4.455], [4.839, 0.737, 2.158], [5.049, 5.193, 0.174], [2.572, 5.391, 1.003], [10.022, 1.763, 9.061], [1.443, 4.188, 3.302], [1.067, 6.6, 6.841], [6.953, 6.214, 2.75], [7.221, 6.683, 10.711], [9.958, 5.531, 1.564], [6.23, 0.298, 5.65], [6.99, 10.673, 0.055], [4.518, 4.067, 3.103], [0.139, 4.244, 8.339], [6.844, 2.163, 3.67], [9.106, 7.084, 4.473], [8.588, 2.788, 7.072], [8.57, 5.393, 7.94], [9.987, 5.013, 5.732], [7.091, 3.74, 1.538], [9.616, 9.572, 10.274], [5.339, 3.261, 6.14], [4.376, 5.555, 5.542], [5.446, 2.402, 0.145], [5.854, 8.592, 1.217], [2.873, 5.174, 8.032], [3.906, 0.365, 10.355], [1.415, 0.107, 0.45], [2.228, 4.072, 5.896], [3.312, 9.587, 1.989], [6.611, 6.8, 6.702], [3.544, 3.584, 9.726], [0.444, 1.981, 6.517], [2.007, 8.724, 8.879], [0.008, 9.982, 7.007], [8.93, 0.902, 5.277], [1.027, 7.93, 1.69], [3.359, 7.579, 6.518], [2.639, 2.046, 1.808], [4.102, 7.034, 2.833], [1.052, 9.416, 4.334], [9.126, 3.864, 3.357], [8.651, 1.645, 1.159], [3.177, 1.196, 5.382], [0.364, 1.739, 3.683], [7.222, 8.63, 9.03], [4.444, 9.633, 7.767], [10.657, 6.722, 9.428], [7.169, 10.561, 2.877], [8.453, 3.778, 10.06], [2.26, 1.695, 8.793], [8.756, 8.426, 1.944], [7.827, 0.459, 8.164], [5.238, 1.467, 8.303], [6.532, 8.415, 4.088], [5.807, 4.853, 8.361], [4.584, 7.048, 9.076], [7.266, 4.887, 5.427], [1.63, 6.741, 4.217], [0.28, 3.026, 0.93]], "Sn": [[1.817, 3.343, 7.71], [9.575, 0.85, 7.259], [2.379, 8.333, 3.173], [6.674, 1.501, 1.639], [5.311, 9.665, 2.887], [9.126, 3.662, 1.258], [6.8, 6.693, 8.714], [5.57, 6.64, 1.391], [7.781, 8.743, 0.269]], "Zn": [[2.379, 10.484, 9.354], [8.694, 0.788, 10.146], [4.381, 10.575, 6.031], [0.739, 1.734, 10.336], [2.888, 5.459, 3.032], [0.157, 9.461, 1.002], [6.568, 3.955, 10.356]]}}, "run_times": ["melt and quench on the learned potential PET-MAD-S 1.6 (with VASP's single points, to correct its pressure), 6 runs (96 to 104 atoms): 2,497 to 5,192 s each on 16 vCPUs (AMD EPYC).", "r²SCAN+rVV10 relaxation in VASP, 6 runs (96 to 104 atoms): 629 to 4,718 s each on 16 vCPUs (AMD EPYC, Intel Xeon).", "r²SCAN response to a field in VASP, 4 runs (96 to 104 atoms): 1,421 to 4,899 s each on 16 vCPUs (AMD EPYC, Intel Xeon).", "r²SCAN+rVV10 force constants in VASP, 4 runs (96 to 104 atoms): 1,322 to 2,713 s each on 16 vCPUs (AMD EPYC, Intel Xeon).", "r²SCAN+rVV10 elastic constants in VASP, 6 runs (96 to 104 atoms): 2,254 to 3,468 s each on 16 vCPUs (AMD EPYC, Intel Xeon).", "HSE06 levels in VASP, 4 runs (96 to 104 atoms): 248 to 486 s each on 16 vCPUs (AMD EPYC, Intel Xeon).", "r²SCAN optical spectrum in VASP, 4 runs (96 to 104 atoms): 1,178 to 1,987 s each on 16 vCPUs (AMD EPYC, Intel Xeon)."]}